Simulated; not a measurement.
{"formula": "LiUO2(AsO4)·4H2O", "space_group": "P4/n", "property": "spin–orbit splittings at the band edges", "method": {"name": "r²SCAN with spin–orbit coupling", "program": "dft", "known_error": "In our tests on 11 semiconductors with no atom heavier than tellurium, r²SCAN's split-off energies were typically 5% under the measured ones (in Carrier and Wei, arXiv:cond-mat/0403409), while its gaps are usually too narrow, and its spin splittings have had only one test against measurement (Sakano et al., arXiv:1205.3005)."}, "notes": ["The bands, and so the gap, were made self-consistent with spin–orbit coupling, with no atom moved.", "The crystal has an inversion, which with time reversal keeps every level twofold, so no band's spins are split.", "The remaining notes are on the crystal's structure and ground state.", "Where empty 5f levels set the gap, that in r²SCAN+rVV10 can be far narrower than a hybrid functional's, and we haven't tested it against measurement.", "With spin–orbit coupling a gap in r²SCAN+rVV10 is usually too narrow, so it needn't be nearer the real one than the gap without."], "values": {"r²SCAN_gap_without_the_coupling_eV": 2.95, "r²SCAN_gap_with_the_coupling_eV": 2.61, "valence_top_at": "Z", "conduction_bottom_at": "A", "valence_spin_splitting_meV": 0, "valence_spin_splitting_coefficient_α_eV_Å": 0, "conduction_spin_splitting_meV": 0, "conduction_spin_splitting_coefficient_α_eV_Å": 0}, "structure": {"origin_choice": 2, "cell": {"a": 6.993, "c": 9.052}, "sites": [["Li", "2a", 0.25, 0.75, 0], ["U", "2c", 0.25, 0.25, 0.3889], ["H", "8g", 0.0807, 0.1087, 0.8918], ["H", "8g", 0.0717, 0.8376, 0.2229], ["As", "2b", 0.25, 0.75, 0.5], ["O", "2c", 0.25, 0.25, 0.1914], ["O", "2c", 0.25, 0.25, 0.5863], ["O", "8g", 0.0283, 0.8052, 0.1231], ["O", "8g", 0.0713, 0.6824, 0.6134]], "relaxed_in": "r²SCAN+rVV10", "starting_structure": "a measured one, of the deuterated compound, from the Crystallography Open Database"}, "ground_state": {"method": "r²SCAN+rVV10", "program": "dft", "energy_above_hull_meV_per_atom": 0, "magnetic_order": "none"}, "notes_on_the_results": {"notes": ["Without the coupling, neither edge is a threefold level that lies clear of the other bands, so no split-off energy is given."]}, "run_times": {"this_property": ["r²SCAN single point (42 atoms, 36 k-points): 28 s on 4 vCPUs (AMD EPYC).", "r²SCAN single point (42 atoms, 96 k-points): 15 s on 16 vCPUs (AMD EPYC).", "r²SCAN single point with band energies, 2 runs (42 atoms, 36 k-points): 11 s (bands at 17 k-points) and 15 s (bands at 37 k-points) on 16 vCPUs (AMD EPYC).", "r²SCAN+SOC single point with band energies (42 atoms, 36 k-points, with a search for the band edges over many further k-points): 7.3 min on 16 vCPUs (AMD EPYC).", "Together these used 2.2 vCPU-hours."]}}